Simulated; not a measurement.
{"formula": "Sr2Cu2ZnO2Se2", "space_group": "I4/mmm", "property": "shifts of the vibrations at Γ with pressure", "method": {"name": "harmonic modes at Γ, from force constants by perturbation theory in r²SCAN, in cells with 2% less and more volume, with the shape and atoms relaxed", "program": "The DFT code, with our own scripts for the modes and their slopes", "known_error": "In our tests on 14 insulators without moments, half of 62 measured slopes, all under 10 cm⁻¹ per GPa, were met within 0.4, and nine in ten within 1.1."}, "notes": ["A Grüneisen parameter is −d ln ν/d ln V, and a slope is that times the frequency over the bulk modulus, both at zero pressure and 0 K.", "Under 50 cm⁻¹ neither a Grüneisen parameter nor a slope counts as a value, since a small error in the forces can change them much.", "In our tests, two codes' Grüneisen parameters differed by up to 0.15 for lines above 170 cm⁻¹, and mostly by up to 0.4 for those from 90 to 150, and none under 90 was compared. For a line near 90 cm⁻¹ that pressure softens fast, they were −5.9 and −4.4.", "Polar modes are taken at their transverse frequencies.", "The remaining notes are on the crystal's structure and ground state.", "r²SCAN binds monovalent Cu in oxides too weakly against divalent Cu and the metal, by about 0.1 eV for each Cu atom in our test against measurement. So it makes Cu₂O unstable against CuO and Cu, though the real one is stable.", "r²SCAN puts Cu's and Ag's filled d levels too high, so such a compound's gap is typically 0.6 to 1.1 eV too narrow, and can close."], "values": {"highest_mode_slope_cm-1_per_GPa": 8.9, "highest_mode_gruneisen_parameter": 1.37, "least_gruneisen_parameter_of_modes_from_50_cm-1": 0.73, "modes": [{"frequency_cm-1": 38, "symmetry": "Eg", "allowed_in": "Raman", "gruneisen_parameter": null, "slope_cm-1_per_GPa": null, "kinetic_energy_and_motion": "Cu 66%, Se 30%"}, {"frequency_cm-1": 70, "symmetry": "Eu", "allowed_in": "infrared", "gruneisen_parameter": 3.4, "slope_cm-1_per_GPa": 3.0, "kinetic_energy_and_motion": "Cu 57%, Sr 22%"}, {"frequency_cm-1": 75, "symmetry": "A2u", "allowed_in": "infrared", "gruneisen_parameter": 2.9, "slope_cm-1_per_GPa": 2.8, "kinetic_energy_and_motion": "Zn 54%, Se 25%"}, {"frequency_cm-1": 99, "symmetry": "B1g", "allowed_in": "Raman", "gruneisen_parameter": 3.0, "slope_cm-1_per_GPa": 3.9, "kinetic_energy_and_motion": "Cu 100%"}, {"frequency_cm-1": 107, "symmetry": "Eg", "allowed_in": "Raman", "gruneisen_parameter": 2.1, "slope_cm-1_per_GPa": 3.0, "kinetic_energy_and_motion": "Sr 87%"}, {"frequency_cm-1": 125, "symmetry": "A2u", "allowed_in": "infrared", "gruneisen_parameter": 1.1, "slope_cm-1_per_GPa": 1.7, "kinetic_energy_and_motion": "Sr 55%, Zn 31%"}, {"frequency_cm-1": 127, "symmetry": "Eu", "allowed_in": "infrared", "gruneisen_parameter": 3.0, "slope_cm-1_per_GPa": 4.9, "kinetic_energy_and_motion": "Se 68%, Cu 20%"}, {"frequency_cm-1": 136, "symmetry": "A2u", "allowed_in": "infrared", "gruneisen_parameter": 2.5, "slope_cm-1_per_GPa": 4.4, "kinetic_energy_and_motion": "Cu 53%, Se 40%"}, {"frequency_cm-1": 165, "symmetry": "Eg", "allowed_in": "Raman", "gruneisen_parameter": 2.5, "slope_cm-1_per_GPa": 5.3, "kinetic_energy_and_motion": "Se 68%, Cu 23%"}, {"frequency_cm-1": 165, "symmetry": "A1g", "allowed_in": "Raman", "gruneisen_parameter": 1.4, "slope_cm-1_per_GPa": 2.9, "kinetic_energy_and_motion": "Se 78%, Sr 22%"}, {"frequency_cm-1": 167, "symmetry": "Eu", "allowed_in": "infrared", "gruneisen_parameter": 1.1, "slope_cm-1_per_GPa": 2.5, "kinetic_energy_and_motion": "Zn 50%, Sr 41%"}, {"frequency_cm-1": 183, "symmetry": "B2u", "allowed_in": "neither Raman nor infrared", "gruneisen_parameter": 1.79, "slope_cm-1_per_GPa": 4.2, "kinetic_energy_and_motion": "O 100%"}, {"frequency_cm-1": 204, "symmetry": "A1g", "allowed_in": "Raman", "gruneisen_parameter": 1.04, "slope_cm-1_per_GPa": 2.7, "kinetic_energy_and_motion": "Sr 78%, Se 22%"}, {"frequency_cm-1": 285, "symmetry": "Eu", "allowed_in": "infrared", "gruneisen_parameter": 1.65, "slope_cm-1_per_GPa": 6.1, "kinetic_energy_and_motion": "O 85%"}, {"frequency_cm-1": 334, "symmetry": "A2u", "allowed_in": "infrared", "gruneisen_parameter": 0.73, "slope_cm-1_per_GPa": 3.1, "kinetic_energy_and_motion": "O 89%"}, {"frequency_cm-1": 502, "symmetry": "Eu", "allowed_in": "infrared", "gruneisen_parameter": 1.37, "slope_cm-1_per_GPa": 8.9, "kinetic_energy_and_motion": "O 95%; stretches Zn–O"}], "bulk_modulus_GPa": 77, "percent_change_of_axes_for_1_percent_of_volume": {"a": 0.21, "c": 0.58}}, "structure": {"cell": {"a": 4.051, "c": 18.444}, "sites": [["Sr", "4e", 0, 0, 0.4121], ["Cu", "4d", 0, 0.5, 0.25], ["Zn", "2a", 0, 0, 0], ["O", "4c", 0, 0.5, 0], ["Se", "4e", 0, 0, 0.1699]], "relaxed_in": "r²SCAN", "starting_structure": "a calculated one from the Alexandria database"}, "ground_state": {"method": "r²SCAN", "program": "dft", "energy_above_hull_meV_per_atom": 20, "magnetic_order": "none"}, "notes_on_the_results": {"notes": ["A separate calculation of its harmonic spectrum, by frozen waves, found no imaginary mode at its own wavevectors."]}, "run_times": {"this_property": ["r²SCAN relaxation in a fixed cell, 5 runs (9 atoms, 243 k-points): from 10 s (1 step) to 20 s (4 steps) on 4 vCPUs (AMD EPYC), summing to 75 s.", "r²SCAN DFPT Γ-point phonons with their ground state, 4 runs (9 atoms): from 41 s (144 k-points) to 85 s (576 k-points) on 16 vCPUs (Intel Xeon), summing to 4.1 min.", "Together these used 71 vCPU-minutes."]}}